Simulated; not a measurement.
{"formula": "CrFe3Rh12", "space_group": "P4/mmm", "property": "magnetocrystalline anisotropy and orbital moments", "method": {"name": "r²SCAN with spin–orbit coupling, in the projected form, by second variation, summed by tetrahedra", "program": "dft", "known_error": "On 20 ferromagnetic metals in our tests, given their measured structures and orders, it had the measured easy direction for 16 and the anisotropy constant within a factor of two for 10, but another order can reverse its sign. r²SCAN has no unique form for spins that can tilt. On 60 random magnets with small cells, in the DFT code but with smearing, older PAW data and coarser k-meshes, the spin–orbit part in its multicollinear form, which we trust less, differed from the projected form's by a median of 21%, and had the other sign for 6. In the projected form, second variation came within 10% of self-consistent runs for 56 of the 58 of those that had both."}, "notes": ["The anisotropy field is 2K/M, the magnetic hardness is √(K/μ₀M²), and the bound on the energy product is for a coercivity as large as that field.", "The anisotropy is for 0 K, and includes the dipolar energy. We haven't tested the orbital moments against measurements.", "The remaining notes are on the crystal's structure and ground state.", "r²SCAN puts the magnetic metals Cr, Fe and Co too low in energy beside many of their compounds, so one that has been made can seem unstable, most of all where that element is among its competing phases.", "r²SCAN can give a metal moments that are too large, or that the real one lacks, and can choose the wrong order."], "values": {"anisotropy_constant_MJ_per_m3": 0.53, "anisotropy_energy_meV_per_magnetic_atom": 0.18, "easy_axis": "c", "direction_is_clear_of_the_k_point_error": true, "anisotropy_field_T": 2.3, "magnetic_hardness_parameter": 1.38, "bound_on_the_energy_product_kJ_per_m3": 69, "spin_magnetisation_T": 0.59, "orbital_moments_μB": {"spins along c": {"Cr": 0.01, "Fe1": 0.062, "Fe2": 0.059, "Rh1": 0.033, "Rh2": 0.009, "Rh3": 0.023, "Rh4": 0.03, "Rh5": 0.018}, "spins along a": {"Cr": 0.004, "Fe1": 0.058, "Fe2": 0.06, "Rh1": 0.026, "Rh2": 0.013, "Rh3": 0.021, "Rh4": 0.028, "Rh5": 0.017}}}, "structure": {"cell": {"a": 3.778, "c": 15.137}, "sites": [["Cr", "1a", 0, 0, 0], ["Fe", "1b", 0, 0, 0.5], ["Fe", "2g", 0, 0, 0.252], ["Rh", "1c", 0.5, 0.5, 0], ["Rh", "1d", 0.5, 0.5, 0.5], ["Rh", "2h", 0.5, 0.5, 0.2494], ["Rh", "4i", 0, 0.5, 0.1242], ["Rh", "4i", 0, 0.5, 0.3749]], "relaxed_in": "r²SCAN", "starting_structure": "a calculated one from the Alexandria database"}, "ground_state": {"method": "r²SCAN", "program": "dft", "energy_above_hull_meV_per_atom": 12, "magnetic_order": "ferrimagnetic"}, "notes_on_the_results": {"notes": ["In the calculated order, spins are parallel out to 3.78 Å, and opposed in all of the Cr–Fe2 pairs at 3.81 Å and in none of the Fe1–Fe2 pairs at 5.33 Å. An element's sites are numbered as they come in the structure. The real crystal's pattern can be another.", "Spin–orbit coupling is added to the collinear state by second variation. In r²SCAN the spin moments within atomic spheres are Cr −2.59, Fe1 3.39, Fe2 3.37, Rh1 0.21, Rh2 0.33, Rh3 0.38, Rh4 0.33, Rh5 0.37 μB. The magnetic atoms are taken to be those of Cr, Fe1 and Fe2.", "The easy axis is c. Spins at right angles to it, along a, cost 0.178 meV per magnetic atom more, so K = 0.53 MJ/m³, to within about 0.08 from the k-points and how they are summed.", "In meV per magnetic atom, the energy along a less that along c is made of +0.172 from spin–orbit coupling in second variation with smearing, +0.055 from removing the smearing and −0.048 from the dipolar fields between the atoms (without a sample's shape). Half the change in each element's spin–orbit energy is Cr −0.025, Fe +0.002, Rh +0.193. That splits what two elements cause together equally between them, and would add up to the first part if second order were exact.", "Orbital moments are means over a site's atoms, projected on orthogonalised (Löwdin) atomic orbitals, in second variation, and positive where parallel to the atom's spin.", "The dipolar part is summed over the spin density of the run without spin–orbit coupling. It leaves out each atom's field on itself, taking an atom to be all the points that lie nearest to it. With touching spheres as the atoms, it would be −0.049 meV per magnetic atom, in place of −0.048.", "In its projected form, r²SCAN sees the spin density only along the direction that is being tested, so a tilt of the spins away from that direction has no exchange field.", "The finest k-mesh has 5,400 points. The directions' energies are summed on it by tetrahedra, which have no smearing but converge more slowly with the k-mesh. The density, the spin and orbital moments and the elements' shares have a Gaussian smearing of 0.1 eV. The PAW data and the cutoff, of 561 eV, are the defaults of the DFT code."]}, "run_times": {"this_property": ["r²SCAN single point (16 atoms, 200 k-points, spin-polarised): 24 s on 8 vCPUs (Intel Xeon).", "NumPy and SciPy, dipolar sum over the spin density: 6 s on 8 vCPUs (Intel Xeon).", "r²SCAN single point with force-theorem magnetic anisotropy, continued from the converged state, 2 runs (16 atoms, 200 k-points, spin-polarised): 4.2 min (1,600-point k-mesh for the non-self-consistent bands) and 11 min (5,400-point k-mesh for the non-self-consistent bands) on 8 vCPUs (Intel Xeon).", "Together these used 2.1 vCPU-hours."]}}